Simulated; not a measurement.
{"property": "how strain changes a hop's barrier", "host": "zinc-blende AlAs", "formula": "AlAs", "defect": "an interstitial Fe", "symbol": "Fe_i", "method": "Plane-wave PAW DFT, in a supercell of 256 sites with one k-point away from Γ, Gaussian smearing of 0.01 eV and no symmetry, at 0 K and without vibrations, dispersion or spin–orbit coupling. The starts are the lowest form and the highest saddle of the lowest path for long-range travel that a search with elastic bands had found in r²SCAN, without strain and with an older build. r²SCAN relaxed the atoms to 0.005 eV/Å without strain, and to 0.01 at each strain of the series. The saddle, to twice those forces, came from a minimum-mode search that tested its curvature and order once but not its ends, and was mostly followed by relaxations across that mode and our own Newton steps along it. HSE06 and PBEsol each moved the atoms again, without strain. Each method has its own lattice and elastic constants, and its cutoff's middle is 570 eV in r²SCAN, 390 eV in HSE06 and 390 eV in PBEsol. Each relaxed cell was searched for lower electronic states, with an open shell's net spin held. A strained one starts from the unstrained structure and magnetic order, so another form may come lower under strain. Dipoles come from the stress less the perfect supercell's, averaged over the defect's own symmetry.", "known_error": "This kind missed its check against measurements. The main methods missed five measured migration volumes, all small, by 93% of their mean size on average. Only one was in a host with a gap, germanium, where r²SCAN has the right sign but over twice the size. No saddle's anisotropy was checked. A migration volume can depend on the supercell's size, mostly in oxides and Ge. In r²SCAN a larger supercell changed 13 of 77 migration volumes by over 10% and 0.5 Å³, with a median of 19% among those. Ten of them were among the 32 in oxides, and two among the five in Ge.", "definitions": "Strain and stress are positive in tension. The conventional cell's a lies along x and its b in the plane of x and y, and tensors are listed as xx, yy, zz, yz, xz and xy. The elastic dipole is minus the formation energy's slope in the strain, with the atoms' chemical potentials fixed. The relaxation volume is that energy's slope in the pressure, where 1 Å³ is 6.24 meV/GPa. It's the crystal's change of volume at a fixed number of sites. An atom's listed neighbours are only its nearest, and may leave out bonds that are over about a tenth longer. The barrier is the saddle's energy over the lowest form's, which needn't lie beside it, and leaves out the defect's formation. The migration dipole is the saddle's less the mean over the lowest form's orientations, and a positive migration volume means that pressure raises the barrier. Under biaxial strain the crystal is a film on the named plane with a free face, and under uniaxial stress a bar along the named direction with free sides, both by linear elasticity. Slopes are for the printed orientation under each equivalent plane or direction. The series takes at each sign the one that lowers the energy most, as if the defect could turn, and does so for the form and the saddle separately, so it gives the easiest copy of this hop, which needn't be enough for long-range travel. The barrier's slopes hold only while a strain splits the lowest form's orientations by less than kT.", "notes": ["This charge needn't be the stable one at a given Fermi level."], "host_crystal": {"space_group": "F-43m", "a_b_c_Å": {"r²SCAN": [5.679, 5.679, 5.679], "HSE06": [5.683, 5.683, 5.683], "PBEsol": [5.674, 5.674, 5.674]}, "volume_per_atom_Å3": {"r²SCAN": 22.89, "HSE06": 22.94, "PBEsol": 22.84}, "bulk_modulus_GPa": {"r²SCAN": 76, "HSE06": 76, "PBEsol": 72}, "elastic_constants_in_r²SCAN_GPa": {"C11": 116, "C12": 55, "C44": 58}, "band_gap_eV": {"r²SCAN": 1.81, "HSE06": 2.09, "PBEsol": 1.34}, "gap_under_pressure_meV_per_GPa": {"r²SCAN": -19.6, "HSE06": -21.4, "PBEsol": -23.3}}, "lowest_form": {"charge": 0, "net_spin_μB": 2, "structure_in_r²SCAN": {"point_group_within_0.04_Å": "-43m", "in_words": "One Fe lies between the sites, with 4 Al at 2.50 Å and 6 As at 2.84 Å. The largest moments, in μB, are 2.03 on Fe.", "nearest_atoms_Å": ["Fe 0.00 0.00 0.00", "Al 1.45 -1.45 1.45", "Al -1.45 1.45 1.45", "Al -1.45 -1.45 -1.45", "Al 1.45 1.45 -1.45", "As -2.84 0.00 0.00", "As 0.00 -2.84 0.00", "As 2.84 0.00 0.00", "As 0.00 2.84 0.00", "As 0.00 0.00 2.84", "As 0.00 0.00 -2.84"]}, "Bader_charges_and_volumes_in_r²SCAN": "Fe -0.16 e and 15.6 Å³; the perfect host's Al +2.11 e and 7.2 Å³; the perfect host's As -2.11 e and 38.6 Å³", "elastic_dipole_eV": {"r²SCAN": [1.0, 1.0, 1.0, 0.0, 0.0, 0.0], "HSE06": [0.9, 0.9, 0.9, 0.0, 0.0, 0.0], "PBEsol": [0.1, 0.1, 0.1, 0.0, 0.0, 0.0]}, "relaxation_volume_Å3": {"r²SCAN": 2.1, "HSE06": 1.9, "PBEsol": 0.1}}, "saddle": {"charge": 0, "net_spin_μB": 2, "structure_in_r²SCAN": {"point_group_within_0.04_Å": "3m", "in_words": "One Fe lies between the sites, with 3 Al at 2.44 Å and 3 As at 2.50 Å. The largest moments, in μB, are 2.09 on Fe.", "nearest_atoms_Å": ["Fe 0.00 0.00 0.00", "Al -2.01 -0.97 -0.97", "Al 0.97 2.01 -0.97", "Al 0.97 -0.97 2.01", "As -0.49 0.49 -2.40", "As -0.49 -2.40 0.49", "As 2.40 0.49 0.49"]}, "Bader_charges_and_volumes_in_r²SCAN": "Fe -0.27 e and 16.6 Å³", "elastic_dipole_eV": {"r²SCAN": [4.1, 4.1, 4.1, 0.2, -0.2, -0.2], "HSE06": [4.2, 4.2, 4.2, 0.0, 0.0, 0.0], "PBEsol": [3.5, 3.5, 3.5, 0.0, 0.0, 0.0]}, "relaxation_volume_Å3": {"r²SCAN": 8.7, "HSE06": 8.9, "PBEsol": 7.7}}, "hop": {"largest_moves_between_its_ends": "Fe by (1.1, -1.1, -1.1) Å", "barrier_eV": {"r²SCAN": 0.69, "HSE06": 0.64, "PBEsol": 0.75}, "migration_dipole_eV": {"r²SCAN": [3.1, 3.1, 3.1, 0.2, -0.2, -0.2], "HSE06": [3.3, 3.3, 3.3, 0.0, 0.0, 0.0], "PBEsol": [3.4, 3.4, 3.4, 0.0, 0.0, 0.0]}, "migration_volume_Å3": {"r²SCAN": 6.6, "HSE06": 7.0, "PBEsol": 7.6}, "slopes_of_the_barrier": {"meV_per_%_of_biaxial_strain": {"(0 0 1), (0 1 0), (1 0 0)": {"r²SCAN": -33, "HSE06": -35, "PBEsol": -34}}, "meV_per_%_of_strain_under_uniaxial_stress": {"[1 1 0], [0 1 -1], [1 0 1]": {"r²SCAN": -14, "HSE06": -17, "PBEsol": -16}, "[1 -1 0], [1 0 -1], [0 1 1]": {"r²SCAN": -18, "HSE06": -17, "PBEsol": -17}}}, "classical_rates_with_an_assumed_prefactor_of_1e13_per_s": {"at_400_°C": {"log10_of_hops_per_s": {"r²SCAN": 7.8, "HSE06": 8.2, "PBEsol": 7.4}, "factor_at_1_GPa_of_pressure": {"r²SCAN": 0.49, "HSE06": 0.47, "PBEsol": 0.44}, "range_of_the_methods_in_decades": 0.8}}}, "agreement_of_the_methods": "Each of the defect's volumes and slopes has 3 methods. Of the 6 that aren't close to zero, they agree on every sign, and their range is a median 13% of the largest size.", "series_in_r²SCAN": {"hydrostatic_pressure": {"volume_change_%": [-1.5, 0.0, 1.5], "pressure_GPa": [1.17, 0.0, -1.1], "lowest_form": {"change_in_formation_energy_meV": [16, 0, -14], "mean_distance_from_Fe_to_its_4_nearest_Al_Å": [2.497, 2.504, 2.511]}, "saddle": {"change_in_formation_energy_meV": [64, 0, -60], "mean_distance_from_Fe_to_its_3_nearest_Al_Å": [2.43, 2.437, 2.444]}, "barrier_eV": [0.743, 0.694, 0.649]}, "biaxial_strain_on_(0 0 1)_unless_another_is_named": {"strain_%": [-2.0, -1.0, 0.0, 1.0, 2.0], "stress_GPa": [-2.55, -1.23, 0.0, 1.15, 2.24], "volume_change_per_unit_strain": 1.05, "lowest_form": {"change_in_formation_energy_meV": [14, 9, 0, -12, -28], "mean_distance_from_Fe_to_its_4_nearest_Al_Å": [2.493, 2.499, 2.504, 2.509, 2.517]}, "saddle": {"change_in_formation_energy_meV": [76, 40, 0, -46, -99], "mean_distance_from_Fe_to_its_3_nearest_Al_Å": [2.427, 2.432, 2.437, 2.442, 2.447]}, "barrier_eV": [0.756, 0.726, 0.694, 0.66, 0.624]}, "uniaxial_stress_along_[1 1 0]_unless_another_is_named": {"strain_%": [-1.0, 0.0, 1.0], "stress_GPa": [-1.2, 0.0, 1.15], "volume_change_per_unit_strain": 0.52, "lowest_form": {"change_in_formation_energy_meV": [4, 0, -6], "mean_distance_from_Fe_to_its_4_nearest_Al_Å": [2.502, 2.504, 2.506]}, "saddle": {"direction": ["[1 1 0]", null, "[1 -1 0]"], "change_in_formation_energy_meV": [19, 0, -27], "mean_distance_from_Fe_to_its_3_nearest_Al_Å": [2.431, 2.437, 2.437]}, "barrier_eV": [0.71, 0.694, 0.674]}}, "run_times": ["r²SCAN relaxation and search for lower states of the perfect supercell, in the DFT code (256 atoms): 209 s on 32 vCPUs (AMD EPYC).", "r²SCAN relaxation and search for lower states, in the DFT code (257 atoms): 816 s on 32 vCPUs (AMD EPYC 9755).", "r²SCAN relaxations and searches for lower states under strain of the perfect supercell, in the DFT code, 4 runs (256 atoms): 354 to 927 s each on 32 vCPUs (AMD EPYC).", "r²SCAN relaxations and searches for lower states under strain, in the DFT code (257 atoms): 4,956 s on 32 vCPUs (Intel Xeon 6975P-C).", "r²SCAN saddle search and search for lower states, in the DFT code (257 atoms): 9,843 s on 32 vCPUs (AMD EPYC 9755).", "r²SCAN saddle searches and searches for lower states under strain, in the DFT code (257 atoms): 10,150 s on 32 vCPUs (AMD EPYC 9755).", "HSE06 relaxation and search for lower states of the perfect supercell, in the DFT code (256 atoms): 62 s on one H200.", "HSE06 relaxation and search for lower states, in the DFT code (257 atoms): 91 s on one H100.", "HSE06 saddle search and search for lower states, in the DFT code (257 atoms): 210 s on one H100.", "PBEsol relaxation and search for lower states of the perfect supercell, in the DFT code (256 atoms): 256 s on 16 vCPUs (AMD EPYC).", "PBEsol relaxation and search for lower states, in the DFT code (257 atoms): 571 s on 16 vCPUs (Intel Xeon 6975P-C).", "PBEsol saddle search and search for lower states, in the DFT code (257 atoms): 7,468 s on 16 vCPUs (Intel Xeon 6975P-C)."]}